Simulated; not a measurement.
{"formula": "TlAuS", "space_group": "Pmma", "property": "relaxed structure and formation energy", "method": {"name": "r²SCAN+rVV10", "program": "our DFT code"}, "notes": ["A learned potential took the relaxation's first steps, and DFT finished it. No distortion of lower symmetry was looked for, except any that an order of spins or orbitals brings, so the crystal may be unstable against one.", "The hull is built from a list of measured and predicted phases of these elements, in the same method. Most of those were relaxed by a learned potential and then loosely by DFT, which in a few left the potential's cell as it was.", "In our tests the cohesive energies of 22 transition metals missed by 0.4 eV per atom on average, and a compound carries its elements' errors in proportion.", "Without spin–orbit coupling, which lowers free atoms of Tl, Pb, Bi and Po, the cohesive energy is too high.", "The formation energy is relative to hcp Tl, fcc Au and orthorhombic S₈.", "Without spin–orbit coupling, a narrow gap in r²SCAN+rVV10 of a compound of Sb, Te, Hg or Tl can be too wide as well as too narrow."], "caution": "Some of these results are doubtful; see the notes after them.", "values": {"formation_energy_eV_per_atom": -0.287, "energy_above_hull_meV_per_atom": 22, "cohesive_energy_eV_per_atom": 3.37, "band_gap_eV": 0.07, "gap_is_direct": false, "least_direct_gap_eV": 0.43, "density_g_per_cm3": 9.29, "volume_Å3_per_atom": 25.82, "magnetic_order": "none", "formation_energy_with_spin_orbit_eV_per_atom": -0.239, "band_gap_with_spin_orbit_eV": 0.0, "states_at_fermi_level_with_spin_orbit_per_eV_per_atom": 0.01, "dimensions_of_bonding": 3, "is_polar": false, "nearest_neighbours_Å": {"Au–S": 2.32, "Tl–S": 3.06}, "neighbours": {"Tl": "2 S at 3.06 Å and 4 Au at 3.19 Å", "Au": "2 S at 2.32 Å (180° apart) and 4 Tl at 3.19 Å", "S": "2 Au at 2.32 Å (88° apart) and 2 Tl at 3.06 Å"}, "shortest_distances_of_other_pairs_Å": {"Au–Au": 3.23, "Tl–Tl": 3.87}, "lowest_mixture_of_other_formulas": [{"formula": "Tl2Au4S3", "space_group": "Pmmn", "share_of_atoms": 0.75, "formation_energy_eV_per_atom": -0.273, "structure_is_from": "the Materials Project"}, {"formula": "Tl2S", "space_group": "P3", "share_of_atoms": 0.25, "formation_energy_eV_per_atom": -0.418, "structure_is_from": "the Materials Project"}], "energy_above_that_mixture_meV_per_atom": 22}, "structure": {"cell": {"a": 6.456, "b": 4.441, "c": 5.404}, "sites": [["Tl", "2e", 0.25, 0, 0.3019], ["Au", "2b", 0, 0.5, 0], ["S", "2f", 0.25, 0.5, 0.6918]], "relaxed_in": "r²SCAN+rVV10", "before_relaxation": {"source": "a calculated one, made by putting other elements into a structure from the Materials Project or the Crystallography Open Database and relaxing it with the learned potential PET-OMat", "space_group": "Pmma", "cell": {"a": 7.025, "b": 4.565, "c": 5.341}, "sites": [["Tl", "2e", 0.25, 0, 0.3117], ["Au", "2b", 0, 0.5, 0], ["S", "2f", 0.25, 0.5, 0.7156]]}}, "notes_on_the_results": {"notes": ["The values with spin–orbit coupling rest on a further run, with no atom moved. All the others leave it out. In our tests on six compounds, our DFT code and VASP differed by 0.01 eV per atom on average in the coupling's effect on the formation energy. The states at the Fermi level that it has with the coupling are averaged over about 0.1 eV, and the mesh of k-points doesn't resolve so few.", "With a gap as narrow as this crystal's, r²SCAN+rVV10 can put the wrong valley lowest, as it does in Ge.", "Another structure of this formula, one built by analogy in space group P6_3/mmc, lies 103 meV per atom above the crystal.", "No lower state came from starting with parallel spins.", "The band gap is indirect, from the zone-boundary point k = (0, 0, 0.5) to the zone-boundary point k = (0, 0.5, 0). The least direct gap lies at the zone-boundary point k = (0, 0.5, 0). Here k is in the reciprocal axes of the conventional cell.", "With spin–orbit coupling it has no gap, as the valence and conduction bands overlap by at least 0.17 eV."], "on_the_method": {"known_error": "On compounds with a large volume per atom in our tests, it missed measured formation enthalpies by 0.06 eV per atom and volumes by 1.7% on average. Its competing phases and elements may have used any of our builds. Put on one zero, their energies agreed within 0.13 meV per atom in nine of ten, but about one magnetic run in fifty ended in another state."}}, "run_times": {"relaxation_and_ground_state": ["The learned potential PET-MAD, first guess at the structure, which DFT may not use (6 atoms): 11 s on 4 vCPUs (Intel Xeon).", "Our DFT code, r²SCAN+rVV10 single point, 6 runs (6 atoms): from 4 s (72 k-points) to 14 s (200 k-points, spin-polarised, light settings) on 4 vCPUs (Intel Xeon), summing to 52 s.", "Our DFT code, r²SCAN+rVV10 relaxation (6 atoms, 120 k-points, 7 steps): 19 s on 4 vCPUs (Intel Xeon).", "Our DFT code, r²SCAN+rVV10 relaxation (6 atoms, 588 k-points, 5 steps): 17 s on 16 vCPUs (AMD EPYC).", "Our DFT code, r²SCAN+rVV10 single point with band energies (6 atoms, 144 k-points, bands at 172 k-points): 9 s on 16 vCPUs (Intel Xeon).", "Our DFT code, r²SCAN+rVV10 single point with band energies (6 atoms, 144 k-points, bands at 23 k-points): 6 s on 4 vCPUs (Intel Xeon).", "Our DFT code, r²SCAN+rVV10+SOC single point with band energies (6 atoms, 72 k-points, bands at 13 k-points): 9 s on 16 vCPUs (Intel Xeon).", "Our DFT code, r²SCAN+rVV10+SOC single point with density of states (6 atoms, 180 k-points, 1,440-point k-mesh for the density of states): 1.7 min on 16 vCPUs (Intel Xeon).", "Together these used 43 vCPU-minutes."]}}